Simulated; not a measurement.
{"formula": "C4H9NO3", "space_group": "P2_12_12_1", "property": "Bader charges", "method": {"name": "r²SCAN+rVV10, with Bader's analysis of the density", "program": "our DFT code", "known_error": "In our tests on over 100 crystals, our DFT code's and VASP's mean charges of an element differed by 0.01 e in the median, and by about 0.3 e at most, in perchlorates, where our DFT code's match a calculation with all the electrons."}, "notes": ["Sites are numbered by element in the order of the structure's list, and are given only where an element's atoms differ by 0.05 e or more.", "A Bader charge is not an oxidation state: in a salt it's usually smaller, and in an alloy it also counts how the atoms share the space.", "Our own script averages the atoms' charges, and gives any maximum of the density on a bond between two like atoms of a non-metal or metalloid to those atoms.", "The remaining notes are on the crystal's structure and ground state.", "In a crystal of molecules, the gap in r²SCAN+rVV10 was typically 35 to 45% narrower than by G₀W₀ in our tests."], "structure": {"cell": {"a": 6.381, "b": 7.97, "c": 10.561}, "sites": [["C", "4a", 0.0282, 0.1933, 0.2615], ["C", "4a", 0.1, 0.0008, 0.6474], ["C", "4a", 0.1261, 0.2252, 0.1311], ["C", "4a", 0.2053, 0.059, 0.0776], ["H", "4a", -0.0004, 0.269, 0.0693], ["H", "4a", 0.035, 0.4215, 0.8728], ["H", "4a", 0.0548, 0.1902, 0.5126], ["H", "4a", 0.105, 0.7067, 0.8593], ["H", "4a", 0.0787, 0.967, 0.085], ["H", "4a", 0.1238, 0.0007, 0.7498], ["H", "4a", 0.1523, 0.2575, 0.6514], ["H", "4a", 0.2393, 0.0752, 0.9768], ["H", "4a", 0.2403, 0.4468, 0.1663], ["O", "4a", 0.1341, 0.2264, 0.359], ["O", "4a", 0.1544, 0.6327, 0.2379], ["O", "4a", 0.205, 0.6602, 0.6347], ["N", "4a", 0.0456, 0.1754, 0.6107]], "relaxed_in": "r²SCAN+rVV10", "starting_structure": "a measured one from the Crystallography Open Database"}, "values": {"mean_charges_e": {"C": 0.64, "H": 0.27, "O": -1.26, "N": -1.19}, "charges_of_unlike_sites_e": {"C1": 1.7, "C2": 0.3, "C3": 0.54, "C4": 0.01, "H1": 0.05, "H2": 0.08, "H3": 0.51, "H4": 0.52, "H5": 0.05, "H6": 0.04, "H7": 0.5, "H8": 0.02, "H9": 0.62, "O1": -1.29, "O2": -1.29, "O3": -1.19}, "mean_basin_volumes_Å3": {"C": 6.8, "H": 4.5, "O": 16.9, "N": 13.8}}, "ground_state": {"method": "r²SCAN+rVV10", "program": "our DFT code", "energy_above_hull_meV_per_atom": 111, "magnetic_order": "none"}, "run_times": {"this_property": ["Our DFT code, r²SCAN+rVV10 single point with Bader charges (68 atoms, 72 k-points): 46 s on 16 vCPUs (Intel Xeon)."]}}